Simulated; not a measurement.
{"material": "amorphous SiO₂/largely crystalline HfO₂ with an oxide layer of Ca", "family": "dipole layers between amorphous silica and largely crystalline hafnia", "design": {"dopant": "Ca", "codopant": null, "share": 50}, "added_cations_1e14_per_cm2": {"Ca": 7.26}, "method": "Learned potentials made this structure. NEP89 quenched the two films, and PET-MAD relaxed them, and then, with every mass set to 25 u, melted the middle of the stack at 5000 K, held it at 3200 K for 4.5 ps, cooled it to 1400 K in 9 ps and then to 100 K, and relaxed it. r²SCAN at 500 eV (PAW, Γ point, dipole correction) then relaxed it for up to 12 steps, towards 0.12 eV/Å. Atoms tagged 0 stayed where the potentials put them, and those tagged 2 moved as one body. The undoped stacks' and crystalline oxides' values were calculated beforehand in the DFT code, with the same PAW files. A threshold shift is the vacuum step of a blank, which is the same stack with a layer of HfO₂, less this stack's.", "check_against_measurements": "This method missed its check: for six elements, differences between mean shifts were 0.32 V off, where 0.25 was allowed and predicting no change gives 0.44. That supports a large change's direction, and not its size. The other quantities are unchecked. No measured shift was compared for Ca.", "limits": "There is no silicon channel, gate metal or fixed charge, and the layer was put at the interface by hand. The potentials have no explicit long-range electrostatics. PET-MAD's energies favour large dipoles more than r²SCAN's do, so it probably exaggerates differences between layers. The slab's free faces can set its gap. The melt's height is fixed by an assumed volume for each oxide, which the added thickness mostly repeats.", "note": "This is one small glass. Its step scatters from glass to glass by 0.6 to 1.2 V, depending on the layer, so only the mean of many is a prediction. A state's shares are as the DFT code divides it among the atoms, and another division would give other shares.", "zero_of_the_shifts": "The blank only adds HfO₂ to HfO₂, which should shift nothing, yet its vacuum step lies 0.26 ± 0.05 V from that of the stack with no layer, for an unknown cause. So the zero of these shifts is unsure by about that much, and those from the blank were mostly more negative than the measured ones.", "threshold_shift_of_all_cells_V": {"mean": -0.842, "standard_error": 0.079, "cells": 128, "mean_from_the_stack_with_no_layer": -0.578}, "r2SCAN": {"vacuum_step_hafnia_less_silica_eV": -1.254, "slab_gap_eV": 4.052, "highest_filled_state_shares": {"O": 0.95, "Si": 0.0, "Hf": 0.03, "Ca": 0.02}, "lowest_empty_state_shares": {"O": 0.4, "Si": 0.0, "Hf": 0.59, "Ca": 0.0}, "threshold_shift_V": -0.373, "largest_force_left_eV_per_angstrom": 0.106, "dopants": {"Ca": {"effective_coordination_number": 4.65, "oxygen_bond_angstrom": 2.354, "share_of_its_oxygens_on_Si": 0.52, "share_of_its_oxygens_on_Hf": 0.55}}, "Si_O_Si_bridges": 43, "oxygens_on_one_Si": 10, "O_O_bonds": 0}, "structure_from_the_learned_potentials": {"cell_angstrom": [10.5, 10.5, 29.0], "elements": "O O O Si O Si Si Si O O O O O O Si O Si Si O O O O O O Si O Si O O Si Si Si O Si O O O Si Si O O O O O O O O Si O O O Si O Si O O O O O O Si O Si O Si O Si O Si O Si O O O O O O O Hf O O O O O O Hf Hf Hf O Hf O Hf O O Hf O O O O O O O O O O Hf O O Hf O O O O Hf O Hf Hf O O O O Hf O Hf O O Hf O O O Hf Hf O O Hf Hf Hf Hf O Hf Hf O O Hf O Ca O Ca Ca O Ca O Ca O O Ca O Ca O Ca", "tags": "1010001111111110011110001100010101011111001110111010111000000010011100001121121121221222111112221212112112221122111122222121122111112122222122211111111111111111", "positions_angstrom": [[5.557, 10.406, 12.561], [4.009, 0.845, 5.914], [0.512, 1.124, 12.842], [4.506, 9.771, 6.029], [3.148, 3.468, 6.381], [2.521, 4.906, 6.977], [3.201, 4.959, 9.957], [9.349, 2.954, 9.396], [6.769, 6.769, 11.26], [0.027, 6.495, 12.336], [1.02, 2.712, 14.86], [9.305, 4.654, 15.587], [1.84, 5.281, 10.774], [2.161, 5.211, 13.483], [4.973, 10.147, 11.116], [4.399, 2.02, 8.274], [7.486, 9.611, 6.22], [4.537, 2.184, 9.83], [4.045, 8.832, 10.879], [3.956, 0.908, 10.653], [8.292, 7.934, 12.846], [7.993, 0.663, 6.079], [10.472, 0.589, 6.463], [8.596, 8.468, 5.806], [7.206, 6.69, 12.811], [6.14, 3.883, 12.177], [9.773, 7.464, 6.362], [3.448, 8.718, 5.317], [9.188, 4.302, 8.491], [1.216, 10.141, 13.137], [3.411, 1.947, 6.976], [9.783, 7.952, 12.227], [0.634, 7.739, 5.472], [10.307, 2.004, 14.051], [2.069, 1.305, 7.634], [1.828, 9.946, 11.596], [2.383, 7.459, 12.211], [8.541, 4.195, 14.236], [1.601, 6.027, 12.233], [8.325, 3.194, 10.654], [2.666, 6.396, 6.269], [0.243, 10.16, 8.859], [9.761, 8.388, 10.63], [3.507, 3.372, 10.322], [0.31, 2.708, 9.903], [9.349, 5.873, 6.289], [6.017, 9.931, 9.895], [2.49, 8.551, 11.049], [1.667, 8.096, 9.723], [8.902, 1.745, 8.357], [2.308, 10.287, 14.254], [9.834, 4.478, 7.002], [6.436, 4.837, 9.624], [6.772, 3.659, 10.739], [9.491, 3.217, 13.319], [1.863, 9.152, 7.158], [10.144, 7.732, 7.938], [6.03, 9.548, 5.447], [9.42, 3.087, 6.197], [0.948, 4.583, 7.151], [9.185, 1.55, 6.757], [3.348, 5.159, 8.335], [5.813, 6.266, 10.084], [7.209, 9.273, 7.783], [2.166, 7.961, 6.043], [5.956, 6.709, 13.79], [0.148, 8.557, 9.268], [4.313, 5.916, 10.629], [1.078, 0.036, 7.519], [4.611, 9.432, 7.626], [5.838, 8.989, 8.581], [5.655, 7.423, 8.969], [8.775, 9.894, 18.599], [0.322, 6.123, 17.835], [1.652, 4.341, 23.63], [4.281, 2.526, 14.93], [8.115, 4.33, 19.285], [4.091, 0.832, 23.68], [9.794, 8.018, 18.016], [9.265, 1.062, 14.789], [1.687, 2.595, 21.673], [5.977, 9.624, 18.061], [1.651, 0.841, 23.626], [6.903, 7.836, 23.631], [0.445, 0.875, 20.066], [5.528, 4.336, 22.157], [0.28, 4.338, 22.155], [8.196, 6.084, 23.255], [0.405, 4.277, 19.995], [4.467, 0.537, 18.495], [3.598, 0.686, 16.75], [1.561, 5.9, 19.411], [5.932, 6.219, 18.018], [4.093, 4.334, 23.681], [5.528, 0.834, 22.158], [9.341, 0.837, 23.683], [2.879, 4.222, 16.533], [1.689, 9.586, 21.672], [8.614, 8.034, 16.485], [9.344, 4.336, 23.68], [0.755, 9.333, 17.772], [0.751, 7.835, 19.974], [9.66, 2.589, 21.865], [4.881, 8.063, 16.156], [5.534, 4.569, 16.199], [8.195, 9.584, 23.256], [9.665, 9.589, 21.867], [4.412, 2.584, 21.867], [7.231, 9.393, 19.61], [2.869, 4.182, 19.316], [6.938, 6.087, 21.671], [9.663, 6.087, 21.861], [3.452, 9.253, 18.893], [4.325, 4.699, 17.896], [5.798, 7.818, 20.037], [6.045, 2.556, 16.055], [8.194, 2.586, 23.257], [4.413, 9.583, 21.864], [6.939, 9.581, 21.674], [6.903, 4.338, 23.627], [1.653, 7.835, 23.624], [2.579, 2.29, 16.024], [1.689, 6.083, 21.668], [6.766, 2.772, 19.389], [7.593, 2.291, 17.593], [4.413, 6.084, 21.864], [0.277, 0.84, 22.157], [6.067, 0.848, 19.966], [1.126, 2.455, 17.626], [5.618, 4.386, 19.948], [1.573, 9.764, 19.486], [1.615, 2.587, 19.538], [9.345, 7.834, 23.677], [8.35, 7.534, 19.457], [0.28, 7.835, 22.152], [5.531, 7.834, 22.157], [2.944, 6.083, 23.253], [2.943, 2.586, 23.256], [4.093, 7.833, 23.681], [7.087, 6.005, 19.639], [2.944, 9.583, 23.255], [6.937, 2.585, 21.674], [6.9, 0.835, 23.627], [4.692, 7.905, 18.048], [6.406, 0.705, 15.334], [1.056, 5.19, 15.46], [7.246, 3.274, 14.601], [9.563, 3.699, 17.67], [4.504, 9.942, 14.814], [5.065, 2.607, 18.063], [7.232, 1.326, 13.303], [8.152, 5.466, 13.336], [8.251, 10.413, 16.434], [0.06, 9.005, 13.196], [2.967, 1.073, 19.646], [1.742, 1.772, 11.0], [6.075, 2.298, 10.159], [4.71, 4.655, 13.831], [3.256, 6.464, 18.333], [6.78, 6.701, 15.881]]}, "structure_after_r2SCAN": {"cell_angstrom": [10.5, 10.5, 29.0], "elements": "O O O Si O Si Si Si O O O O O O Si O Si Si O O O O O O Si O Si O O Si Si Si O Si O O O Si Si O O O O O O O O Si O O O Si O Si O O O O O O Si O Si O Si O Si O Si O Si O O O O O O O Hf O O O O O O Hf Hf Hf O Hf O Hf O O Hf O O O O O O O O O O Hf O O Hf O O O O Hf O Hf Hf O O O O Hf O Hf O O Hf O O O Hf Hf O O Hf Hf Hf Hf O Hf Hf O O Hf O Ca O Ca Ca O Ca O Ca O O Ca O Ca O Ca", "tags": "1010001111111110011110001100010101011111001110111010111000000010011100001121121121221222111112221212112112221122111122222121122111112122222122211111111111111111", "positions_angstrom": [[5.457, 10.415, 12.554], [4.009, 0.845, 5.914], [0.314, 1.086, 12.73], [4.506, 9.771, 6.029], [3.148, 3.468, 6.381], [2.521, 4.906, 6.977], [3.195, 4.956, 9.95], [9.349, 2.954, 9.39], [6.762, 6.787, 11.219], [-0.003, 6.473, 12.318], [0.827, 2.705, 14.711], [9.218, 4.666, 15.488], [1.822, 5.3, 10.731], [2.121, 5.179, 13.431], [4.924, 10.138, 11.095], [4.399, 2.02, 8.274], [7.486, 9.611, 6.22], [4.517, 2.179, 9.83], [4.005, 8.824, 10.842], [3.914, 0.9, 10.625], [8.262, 7.926, 12.831], [7.993, 0.663, 6.079], [10.472, 0.589, 6.463], [8.596, 8.468, 5.806], [7.165, 6.702, 12.772], [6.113, 3.831, 12.149], [9.773, 7.464, 6.362], [3.448, 8.718, 5.317], [9.188, 4.302, 8.491], [1.104, 10.169, 13.111], [3.411, 1.947, 6.976], [9.749, 7.931, 12.214], [0.634, 7.739, 5.472], [10.109, 1.965, 13.946], [2.069, 1.305, 7.634], [1.805, 9.942, 11.614], [2.361, 7.445, 12.205], [8.399, 4.203, 14.178], [1.568, 6.018, 12.196], [8.309, 3.184, 10.624], [2.666, 6.396, 6.269], [0.243, 10.16, 8.859], [9.744, 8.386, 10.624], [3.491, 3.371, 10.32], [0.32, 2.732, 9.877], [9.349, 5.873, 6.289], [5.996, 9.925, 9.899], [2.456, 8.548, 11.052], [1.652, 8.098, 9.717], [8.902, 1.745, 8.357], [2.144, 10.442, 14.258], [9.834, 4.478, 7.002], [6.417, 4.821, 9.609], [6.76, 3.637, 10.714], [9.241, 3.15, 13.239], [1.863, 9.152, 7.158], [10.144, 7.732, 7.938], [6.03, 9.548, 5.447], [9.42, 3.087, 6.197], [0.948, 4.583, 7.151], [9.185, 1.55, 6.757], [3.348, 5.159, 8.335], [5.807, 6.254, 10.065], [7.209, 9.273, 7.783], [2.166, 7.961, 6.043], [5.889, 6.715, 13.716], [0.136, 8.56, 9.268], [4.314, 5.897, 10.633], [1.078, 0.036, 7.519], [4.611, 9.432, 7.626], [5.838, 8.989, 8.581], [5.655, 7.423, 8.969], [8.514, 9.971, 18.562], [0.056, 6.205, 17.749], [1.369, 4.436, 23.544], [4.071, 2.616, 14.832], [7.824, 4.44, 19.177], [3.808, 0.927, 23.594], [9.526, 8.099, 17.948], [9.081, 1.019, 14.696], [1.404, 2.689, 21.587], [5.705, 9.703, 17.97], [1.368, 0.936, 23.54], [6.621, 7.93, 23.545], [0.159, 0.979, 19.971], [5.246, 4.43, 22.071], [-0.002, 4.432, 22.068], [7.914, 6.179, 23.168], [0.124, 4.36, 19.893], [4.212, 0.627, 18.438], [3.421, 0.786, 16.672], [1.282, 5.988, 19.33], [5.63, 6.321, 17.941], [3.811, 4.429, 23.595], [5.246, 0.928, 22.072], [9.059, 0.932, 23.596], [2.641, 4.265, 16.46], [1.406, 9.68, 21.586], [8.322, 8.117, 16.443], [9.062, 4.431, 23.594], [0.494, 9.414, 17.682], [0.459, 7.926, 19.885], [9.377, 2.683, 21.778], [4.581, 8.132, 16.077], [5.289, 4.65, 16.136], [7.912, 9.678, 23.17], [9.382, 9.684, 21.781], [4.129, 2.678, 21.781], [6.945, 9.473, 19.525], [2.595, 4.271, 19.235], [6.656, 6.181, 21.585], [9.38, 6.181, 21.775], [3.171, 9.358, 18.812], [4.056, 4.78, 17.822], [5.503, 7.908, 19.952], [5.806, 2.643, 16.013], [7.911, 2.68, 23.171], [4.131, 9.678, 21.778], [6.657, 9.675, 21.587], [6.62, 4.433, 23.541], [1.37, 7.929, 23.538], [2.36, 2.334, 15.906], [1.407, 6.177, 21.582], [6.509, 2.865, 19.314], [7.356, 2.349, 17.541], [4.131, 6.178, 21.778], [-0.005, 0.934, 22.071], [5.795, 0.933, 19.889], [0.901, 2.532, 17.519], [5.349, 4.483, 19.877], [1.292, 9.866, 19.397], [1.345, 2.676, 19.442], [9.062, 7.929, 23.591], [8.063, 7.608, 19.371], [-0.002, 7.93, 22.066], [5.249, 7.928, 22.071], [2.662, 6.178, 23.167], [2.661, 2.68, 23.169], [3.811, 7.928, 23.595], [6.789, 6.1, 19.557], [2.662, 9.677, 23.169], [6.654, 2.679, 21.588], [6.618, 0.929, 23.541], [4.385, 7.992, 17.968], [6.198, 0.817, 15.274], [0.916, 5.292, 15.394], [7.073, 3.372, 14.625], [9.329, 3.808, 17.602], [4.341, 10.039, 14.772], [4.831, 2.709, 18.008], [7.051, 1.443, 13.261], [8.088, 5.451, 13.224], [8.005, 10.522, 16.398], [0.04, 8.958, 13.195], [2.695, 1.17, 19.556], [1.702, 1.744, 10.986], [6.057, 2.271, 10.153], [4.586, 4.69, 13.732], [2.961, 6.548, 18.248], [6.503, 6.806, 15.844]]}, "run_times": ["melt and quench of 2 cells with the learned potential PET-MAD, 64 runs (160 atoms): 2,224 to 5,007 s each on 4 vCPUs (AMD EPYC, Intel Xeon).", "r²SCAN relaxation, 128 runs (160 atoms): 94 to 841 s each on 16 vCPUs (AMD EPYC, Intel Xeon).", "HSE06 single point, 4 runs (160 atoms): 440 to 697 s each on 16 vCPUs (AMD EPYC, Intel Xeon)."]}